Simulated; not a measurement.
{"formula": "Sc4GeTe2Se", "space_group": "P2/m", "property": "Bader charges", "method": {"name": "r²SCAN, with Bader's analysis of the density", "program": "our DFT code", "known_error": "In our tests on over 100 crystals, our DFT code's and VASP's mean charges of an element differed by 0.01 e in the median, and by about 0.3 e at most, in perchlorates, where our DFT code's match a calculation with all the electrons."}, "notes": ["A Bader charge is not an oxidation state: in a salt it's usually smaller, and in an alloy it also counts how the atoms share the space.", "Our own script averages the atoms' charges, and gives any maximum of the density on a bond between two like atoms of a non-metal or metalloid to those atoms.", "Electrons between the atoms, as in an electride, count as an atom's unless the density has a maximum there.", "The values leave out spin–orbit coupling."], "structure": {"cell": {"a": 6.93, "b": 3.997, "c": 7.057, "beta": 109.07}, "sites": [["Sc", "2m", 0.2521, 0, 0.7837], ["Sc", "2n", 0.2303, 0.5, 0.2165], ["Ge", "1a", 0, 0, 0], ["Te", "1f", 0, 0.5, 0.5], ["Te", "1g", 0.5, 0, 0.5], ["Se", "1e", 0.5, 0.5, 0]], "relaxed_in": "r²SCAN", "starting_structure": "a calculated one from the Alexandria database"}, "values": {"mean_charges_e": {"Sc": 1.58, "Ge": -2.05, "Te": -1.35, "Se": -1.56}, "mean_basin_volumes_Å3": {"Sc": 12.0, "Ge": 31.9, "Te": 37.2, "Se": 30.4}}, "ground_state": {"method": "r²SCAN", "program": "our DFT code", "energy_above_hull_meV_per_atom": 6, "magnetic_order": "none"}, "run_times": {"this_property": ["Our DFT code, r²SCAN single point with Bader charges (8 atoms, 480 k-points): 14 s on 16 vCPUs (AMD EPYC)."]}}